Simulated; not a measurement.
{"formula": "KMnP3O9", "space_group": "R3", "property": "magnetic ground state among collinear orders", "method": {"name": "r²SCAN+U (U = 1.7 eV on Mn)", "program": "dft", "known_error": "On oxides and halides with a U in our tests, it told rightly whether a magnet has a net moment or is an antiferromagnet in 158 of 184, missed measured ordered moments by 0.3 μB on average, and gave an order to 10 of 11 that really have none. Its competing phases and elements may have used any of our builds. Put on one zero, their energies agreed within 0.13 meV per atom in nine of ten, but about one magnetic run in fifty ended in another state."}, "notes": ["The moments are spins alone, and a site's is that within a sphere whose radius is about 0.4 of its atom's shortest bond.", "In our tests on oxides of divalent Mn or Ni, the gap in r²SCAN with a U was mostly too narrow, by up to 1.8 eV."], "caution": "Some of these results are doubtful; see the notes after them.", "values": {"magnetic_order": "antiferromagnetic", "kind_of_order_is_decided_in_this_method": true, "net_moment_μB_per_formula_unit": 0.0, "site_moments_μB": {"Mn": [4.29, -4.29]}, "list_of_orders": [{"order": "the ground state's order (spins opposed in all of the Mn–Mn pairs at 6.47 Å)", "energy_meV_per_magnetic_atom": -1.0}, {"order": "spins opposed in 2/3 of the Mn–Mn pairs at 6.47 Å", "energy_meV_per_magnetic_atom": -0.7}, {"order": "spins opposed in 1/3 of the Mn–Mn pairs at 6.47 Å", "energy_meV_per_magnetic_atom": -0.4}, {"order": "parallel spins", "energy_meV_per_magnetic_atom": 0}]}, "structure": {"cell": {"a": 10.449, "c": 6.977}, "sites": [["K", "3a", 0, 0, 0], ["Mn", "3a", 0, 0, 0.4917], ["P", "9b", 0.103, 0.7595, 0.3611], ["O", "9b", 0.0519, 0.7036, 0.5763], ["O", "9b", 0.0763, 0.8828, 0.3122], ["O", "9b", 0.1919, 0.08, 0.6753]], "relaxed_in": "r²SCAN+U (U = 1.7 eV on Mn)", "starting_structure": "a calculated one from the Open Quantum Materials Database"}, "ground_state": {"method": "r²SCAN+U", "program": "dft", "energy_above_hull_meV_per_atom": 0}, "notes_on_the_results": {"notes": ["By their coarse meshes of k-points, the list's energies can be several meV off.", "Spins are opposed in all of the Mn–Mn pairs at 6.47 Å and in all at 6.98 Å. The spins form alternating (001) layers, 2.3 Å apart. With its spins parallel, the net moment is 5.00 μB per formula unit, which counts the spin outside the spheres too.", "This is the lowest state found from four collinear starts. The list's distances and energies, per Mn, are from rougher runs with fewer k-points, on the structure relaxed from parallel spins. With the full k-points, and relaxed only where that promised a gain, this state lies 1.0 meV per Mn below parallel spins. Relaxing this order promised next to no gain, so its structure is the one to which the parallel start relaxed."]}}